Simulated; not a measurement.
{"formula": "CrZrF6", "space_group": "I4/mmm", "property": "band gap", "method": {"name": "HSE06, without phonons or spin–orbit coupling", "program": "dft", "known_error": "In our tests on 44 magnetic insulators of 3d metals, HSE06 missed the measured gap, mostly an edge of absorption, by 0.7 eV on average, and was usually too wide."}, "notes": ["Whether the gap is direct is judged in the zone of the magnetic cell, which is twice as large as the crystal's primitive cell and folds its bands.", "Excitations within a partly filled d shell can absorb light far below this gap.", "The remaining notes are on the crystal's structure and ground state.", "r²SCAN+U can choose the wrong magnetic order, or give one to a crystal that really has none."], "caution": "The crystal's structure or ground state is in some doubt; see the notes after the results.", "structure": {"cell": {"a": 5.701, "c": 8.592}, "sites": [["Cr", "2a", 0, 0, 0], ["Zr", "2b", 0, 0, 0.5], ["F", "4e", 0, 0, 0.2689], ["F", "8h", 0.2484, 0.2484, 0]], "relaxed_in": "r²SCAN+U (U = 1 eV on Cr)", "starting_structure": "a calculated one from the Materials Project"}, "values": {"band_gap_eV": 3.74, "gap_type": "indirect", "least_direct_gap_eV": 3.83, "sizes_of_the_largest_moments_within_atomic_spheres_μB": {"Cr": 3.18}}, "ground_state": {"method": "r²SCAN+U", "program": "dft", "energy_above_hull_meV_per_atom": 37, "band_gap_eV": 1.77, "magnetic_order": "antiferromagnetic"}, "notes_on_the_results": {"notes": ["The remaining notes are on the crystal's structure and ground state.", "The lowest calculated mixture of competing phases rests on the fitted energy of Cr, with which that metal's compounds are usually off by 0.1 eV for each of its atoms, and seldom by over 0.3. Alloys and other metal-rich compounds of Cr are left out in r²SCAN+U, and one of them might lower the mixture."]}, "run_times": {"this_property": ["HSE06 single point with band energies (16 atoms, 32 k-points, bands at 1 k-point, spin-polarised): 23 s on 16 vCPUs (AMD EPYC)."]}}